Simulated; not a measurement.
{"formula": "C8H6Br2CdN4", "space_group": "Cmcm", "property": "band gap under pressure", "method": {"name": "r²SCAN+rVV10, from cells of slightly less and more volume with the shape and atoms relaxed, at 0 K", "program": "dft", "known_error": "In our tests of r²SCAN on nine mostly stiff crystals without moments, the gap's dE/d ln V was on average 1.0 eV from the measured one and its dE/dP 7 meV per GPa, though a soft crystal's error per GPa can be many times that."}, "notes": ["Its molecules, chains or layers are only weakly bound to one another, so the modulus, and any slope per GPa, is rough.", "The remaining notes are on the crystal's structure and ground state.", "The gap in r²SCAN+rVV10 is typically 20 to 30% too narrow, by our tests."], "caution": "Some of these results are doubtful; see the notes after them.", "values": {"gap_slope_with_pressure_meV_per_GPa": -91.8, "gap_slope_with_log_volume_eV": 1.91, "least_direct_gap_slope_with_log_volume_eV": 1.91, "hydrostatic_bulk_modulus_GPa": 20.8}, "structure": {"cell": {"a": 11.702, "b": 11.861, "c": 7.804}, "sites": [["Cd", "4c", 0, 0.0101, 0.25], ["C", "8g", 0.0629, 0.4904, 0.25], ["C", "8g", 0.1264, 0.3916, 0.25], ["C", "8g", 0.1266, 0.5909, 0.25], ["C", "8g", 0.2446, 0.4008, 0.25], ["N", "8g", 0.2017, 0.9996, 0.25], ["N", "8g", 0.2398, 0.5955, 0.25], ["H", "8g", 0.0855, 0.6727, 0.25], ["H", "8g", 0.0886, 0.3084, 0.25], ["H", "8g", 0.2014, 0.8269, 0.25], ["Br", "8f", 0, 0.1651, 0.5079]], "relaxed_in": "r²SCAN+rVV10", "starting_structure": "a measured one from the Crystallography Open Database"}, "ground_state": {"method": "r²SCAN+rVV10", "program": "dft", "energy_above_hull_meV_per_atom": 310, "band_gap_eV": 2.0, "magnetic_order": "none"}, "notes_on_the_results": {"notes": ["With 2% less and more volume (steps of 0.02 in ln V), and the shape and atoms relaxed, the pressure changes by +0.44 and −0.39 GPa, which is a bulk modulus of 20.8 GPa. Each 1% of volume changes a by 0.10%, b by 0.35% and c by 0.55%.", "The r²SCAN+rVV10 gap changes by −39 meV when squeezed and by +37 meV when stretched, so dE/d ln V is 1.91 eV and dE/dP is −91.8 meV per GPa.", "The gap stays direct, so the least direct gap has nearly the same slope.", "Its elastic constants didn't settle whether the structure is mechanically stable, and these results are for it with its symmetry kept."]}, "run_times": {"this_property": ["r²SCAN+rVV10 relaxation in a fixed cell, 8 runs (42 atoms, 96 k-points): from 11 s (1 step) to 46 s (7 steps) on 16 vCPUs (AMD EPYC), summing to 3.5 min.", "r²SCAN+rVV10 single point with band energies, 3 runs (42 atoms, 3×3×3 k-mesh): from 9 s (bands at 12 k-points) to 12 s (bands at 30 k-points) on 16 vCPUs (AMD EPYC), summing to 30 s.", "Together these used 63 vCPU-minutes."]}}